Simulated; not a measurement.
{"series": "X–H → bare X + H on a nearby anion (X is the site's own atom), at the dangling bond that H116 leaves in a stack of HfO₂/SiO₂ on Si(001), and in stacks of the same bonding, by the channel's share of Ge", "what_changes": "the channel's share of Ge", "about": "These values are gathered from the members' own records, and the series may have further members that aren't given here. A pair of members is compared in the methods that have both. The methods disagree on it if two put it in opposite orders, each by more than any stated margin, and it's otherwise too close to tell if one is within that margin. Signs are counted likewise. A percentage is null where the mean size is within the margin. Agreement between methods doesn't show that they're right.", "quantities": [{"quantity": "the barrier from the start, in eV", "methods_and_checks": ["Plane-wave PAW DFT, with waves that fade out about a cutoff of 510 eV and end at 561, the one k-point (¼, ¼, ¼) and 0.01 eV of Gaussian smearing. A learned potential proposed each route, and r²SCAN and HSE06 each relaxed its ends and its elastic band, unless a member's note says otherwise. The other hybrids are single points on HSE06's path, and the other functionals on r²SCAN's. Each member has its own lowest route, so the partner atoms can differ, as well as what the series changes. A route has a start and an end. Each is this route's own local minimum, with the reactants or the products side by side, and their lowest form can lie well under it. Against 10 measured activation energies of H₂'s reaction with dangling bonds and of the H's loss, with zero-point terms, HSE06 was 0.35 eV off on average (16% of their size). That missed our marks, but beat predicting no change between like cases. The others' mean misses were: HISS 0.36 eV (17%), r²SCAN 0.39 eV (18%). At the Si and Ge of a channel, its barriers counted from H₂ in the gas were on average 0.33 eV too low (21%), and its energies to free an H atom 0.48 eV too high (18%). Some of the measured barriers count from H₂ dissolved in the oxide, which could move that first error by 0.1 eV (6%) either way. Those are all in Si, SiGe, SiC or SiO₂, and no other material's, passivant's or step's energy was checked."], "members": [{"member": "0%: a dangling bond on Si, backed by three Si, with Si", "note": "In r²SCAN another route's end, with the products placed otherwise, lies 0.39 eV under this one's, so the barrier from there is that much higher.", "HSE06": 2.22, "HISS": 2.43, "r²SCAN": 2.28, "RPBE": 2.06}, {"member": "25%: a dangling bond on Si, backed by two Ge and one Si, with Si₀.₇₅Ge₀.₂₅", "note": "In r²SCAN another route's end, with the products placed otherwise, lies 0.20 eV under this one's, so the barrier from there is that much higher.", "HSE06": 2.25, "HISS": 2.48, "r²SCAN": 2.32, "RPBE": 2.08}], "agreement": {"margin": 0.05, "all methods": {"on_each_member's_sign": {"agree": 2, "disagree": 0}, "on_each_pair's_order": {"agree": 0, "disagree": 0, "too_close_to_tell": 1}}, "HISS against HSE06": {"on_each_member's_sign": {"agree": 2, "disagree": 0}, "on_each_pair's_order": {"agree": 0, "disagree": 0, "too_close_to_tell": 1}, "mean_difference": 0.22, "mean_absolute_difference_as_percent_of_the_mean_size": 9.8, "mean_absolute_difference_in_changes_between_members_as_percent_of_their_mean_size": null}, "r²SCAN against HSE06": {"on_each_member's_sign": {"agree": 2, "disagree": 0}, "on_each_pair's_order": {"agree": 0, "disagree": 0, "too_close_to_tell": 1}, "mean_difference": 0.065, "mean_absolute_difference_as_percent_of_the_mean_size": 2.9, "mean_absolute_difference_in_changes_between_members_as_percent_of_their_mean_size": null}, "RPBE against HSE06": {"on_each_member's_sign": {"agree": 2, "disagree": 0}, "on_each_pair's_order": {"agree": 0, "disagree": 0, "too_close_to_tell": 1}, "mean_difference": -0.165, "mean_absolute_difference_as_percent_of_the_mean_size": 7.4, "mean_absolute_difference_in_changes_between_members_as_percent_of_their_mean_size": null}}}, {"quantity": "the reverse barrier, in eV", "methods_and_checks": ["Plane-wave PAW DFT, with waves that fade out about a cutoff of 510 eV and end at 561, the one k-point (¼, ¼, ¼) and 0.01 eV of Gaussian smearing. A learned potential proposed each route, and r²SCAN and HSE06 each relaxed its ends and its elastic band, unless a member's note says otherwise. The other hybrids are single points on HSE06's path, and the other functionals on r²SCAN's. Each member has its own lowest route, so the partner atoms can differ, as well as what the series changes. A route has a start and an end. Each is this route's own local minimum, with the reactants or the products side by side, and their lowest form can lie well under it. Against 10 measured activation energies of H₂'s reaction with dangling bonds and of the H's loss, with zero-point terms, HSE06 was 0.35 eV off on average (16% of their size). That missed our marks, but beat predicting no change between like cases. The others' mean misses were: HISS 0.36 eV (17%), r²SCAN 0.39 eV (18%). At the Si and Ge of a channel, its barriers counted from H₂ in the gas were on average 0.33 eV too low (21%), and its energies to free an H atom 0.48 eV too high (18%). Some of the measured barriers count from H₂ dissolved in the oxide, which could move that first error by 0.1 eV (6%) either way. Those are all in Si, SiGe, SiC or SiO₂, and no other material's, passivant's or step's energy was checked."], "members": [{"member": "0%: a dangling bond on Si, backed by three Si, with Si", "note": "In r²SCAN another route's end, with the products placed otherwise, lies 0.39 eV under this one's, so the barrier from there is that much higher.", "HSE06": 0.18, "HISS": 0.16, "r²SCAN": 0.18, "RPBE": 0.17}, {"member": "25%: a dangling bond on Si, backed by two Ge and one Si, with Si₀.₇₅Ge₀.₂₅", "note": "In r²SCAN another route's end, with the products placed otherwise, lies 0.20 eV under this one's, so the barrier from there is that much higher.", "HSE06": 0.39, "HISS": 0.41, "r²SCAN": 0.38, "RPBE": 0.37}], "agreement": {"margin": 0.05, "all methods": {"on_each_member's_sign": {"agree": 2, "disagree": 0}, "on_each_pair's_order": {"agree": 1, "disagree": 0}}, "HISS against HSE06": {"on_each_member's_sign": {"agree": 2, "disagree": 0}, "on_each_pair's_order": {"agree": 1, "disagree": 0}, "mean_difference": 0.0, "mean_absolute_difference_as_percent_of_the_mean_size": 7.0, "mean_absolute_difference_in_changes_between_members_as_percent_of_their_mean_size": 19.0}, "r²SCAN against HSE06": {"on_each_member's_sign": {"agree": 2, "disagree": 0}, "on_each_pair's_order": {"agree": 1, "disagree": 0}, "mean_difference": -0.005, "mean_absolute_difference_as_percent_of_the_mean_size": 1.8, "mean_absolute_difference_in_changes_between_members_as_percent_of_their_mean_size": 4.8}, "RPBE against HSE06": {"on_each_member's_sign": {"agree": 2, "disagree": 0}, "on_each_pair's_order": {"agree": 1, "disagree": 0}, "mean_difference": -0.015, "mean_absolute_difference_as_percent_of_the_mean_size": 5.3, "mean_absolute_difference_in_changes_between_members_as_percent_of_their_mean_size": 4.8}}}, {"quantity": "the reaction energy, in eV", "methods_and_checks": ["Plane-wave PAW DFT, with waves that fade out about a cutoff of 510 eV and end at 561, the one k-point (¼, ¼, ¼) and 0.01 eV of Gaussian smearing. A learned potential proposed each route, and r²SCAN and HSE06 each relaxed its ends and its elastic band, unless a member's note says otherwise. The other hybrids are single points on HSE06's path, and the other functionals on r²SCAN's. Each member has its own lowest route, so the partner atoms can differ, as well as what the series changes. A route has a start and an end. Each is this route's own local minimum, with the reactants or the products side by side, and their lowest form can lie well under it. Against 10 measured activation energies of H₂'s reaction with dangling bonds and of the H's loss, with zero-point terms, HSE06 was 0.35 eV off on average (16% of their size). That missed our marks, but beat predicting no change between like cases. The others' mean misses were: HISS 0.36 eV (17%), r²SCAN 0.39 eV (18%). At the Si and Ge of a channel, its barriers counted from H₂ in the gas were on average 0.33 eV too low (21%), and its energies to free an H atom 0.48 eV too high (18%). Some of the measured barriers count from H₂ dissolved in the oxide, which could move that first error by 0.1 eV (6%) either way. Those are all in Si, SiGe, SiC or SiO₂, and no other material's, passivant's or step's energy was checked."], "members": [{"member": "0%: a dangling bond on Si, backed by three Si, with Si", "note": "In r²SCAN another route's end, with the products placed otherwise, lies 0.39 eV under this one's, so the barrier from there is that much higher.", "HSE06": 2.04, "HISS": 2.27, "r²SCAN": 2.1, "RPBE": 1.89}, {"member": "25%: a dangling bond on Si, backed by two Ge and one Si, with Si₀.₇₅Ge₀.₂₅", "note": "In r²SCAN another route's end, with the products placed otherwise, lies 0.20 eV under this one's, so the barrier from there is that much higher.", "HSE06": 1.86, "HISS": 2.08, "r²SCAN": 1.94, "RPBE": 1.71}], "agreement": {"margin": 0.05, "all methods": {"on_each_member's_sign": {"agree": 2, "disagree": 0}, "on_each_pair's_order": {"agree": 1, "disagree": 0}}, "HISS against HSE06": {"on_each_member's_sign": {"agree": 2, "disagree": 0}, "on_each_pair's_order": {"agree": 1, "disagree": 0}, "mean_difference": 0.225, "mean_absolute_difference_as_percent_of_the_mean_size": 11.5, "mean_absolute_difference_in_changes_between_members_as_percent_of_their_mean_size": 5.6}, "r²SCAN against HSE06": {"on_each_member's_sign": {"agree": 2, "disagree": 0}, "on_each_pair's_order": {"agree": 1, "disagree": 0}, "mean_difference": 0.07, "mean_absolute_difference_as_percent_of_the_mean_size": 3.6, "mean_absolute_difference_in_changes_between_members_as_percent_of_their_mean_size": 11.1}, "RPBE against HSE06": {"on_each_member's_sign": {"agree": 2, "disagree": 0}, "on_each_pair's_order": {"agree": 1, "disagree": 0}, "mean_difference": -0.15, "mean_absolute_difference_as_percent_of_the_mean_size": 7.7, "mean_absolute_difference_in_changes_between_members_as_percent_of_their_mean_size": 0.0}}}, {"quantity": "the top's height over the separated reactants, with the site neutral, any molecule in the gas and any carrier at the band edge of the material that each member names, in eV", "methods_and_checks": ["Plane-wave PAW DFT, with waves that fade out about a cutoff of 510 eV and end at 561, the one k-point (¼, ¼, ¼) and 0.01 eV of Gaussian smearing. A learned potential proposed each route, and r²SCAN and HSE06 each relaxed its ends and its elastic band, unless a member's note says otherwise. The other hybrids are single points on HSE06's path, and the other functionals on r²SCAN's. Each member has its own lowest route, so the partner atoms can differ, as well as what the series changes. A route has a start and an end. Each is this route's own local minimum, with the reactants or the products side by side, and their lowest form can lie well under it. Against 10 measured activation energies of H₂'s reaction with dangling bonds and of the H's loss, with zero-point terms, HSE06 was 0.35 eV off on average (16% of their size). That missed our marks, but beat predicting no change between like cases. The others' mean misses were: HISS 0.36 eV (17%), r²SCAN 0.39 eV (18%). At the Si and Ge of a channel, its barriers counted from H₂ in the gas were on average 0.33 eV too low (21%), and its energies to free an H atom 0.48 eV too high (18%). Some of the measured barriers count from H₂ dissolved in the oxide, which could move that first error by 0.1 eV (6%) either way. Those are all in Si, SiGe, SiC or SiO₂, and no other material's, passivant's or step's energy was checked."], "members": [{"member": "0%: a dangling bond on Si, backed by three Si, with Si", "note": "In r²SCAN another route's end, with the products placed otherwise, lies 0.39 eV under this one's, so the barrier from there is that much higher.", "HSE06": 2.22, "HISS": 2.44, "r²SCAN": 2.28, "RPBE": 2.06}, {"member": "25%: a dangling bond on Si, backed by two Ge and one Si, with Si₀.₇₅Ge₀.₂₅", "note": "In r²SCAN another route's end, with the products placed otherwise, lies 0.20 eV under this one's, so the barrier from there is that much higher.", "HSE06": 2.25, "HISS": 2.48, "r²SCAN": 2.32, "RPBE": 2.08}], "agreement": {"margin": 0.05, "all methods": {"on_each_member's_sign": {"agree": 2, "disagree": 0}, "on_each_pair's_order": {"agree": 0, "disagree": 0, "too_close_to_tell": 1}}, "HISS against HSE06": {"on_each_member's_sign": {"agree": 2, "disagree": 0}, "on_each_pair's_order": {"agree": 0, "disagree": 0, "too_close_to_tell": 1}, "mean_difference": 0.225, "mean_absolute_difference_as_percent_of_the_mean_size": 10.1, "mean_absolute_difference_in_changes_between_members_as_percent_of_their_mean_size": null}, "r²SCAN against HSE06": {"on_each_member's_sign": {"agree": 2, "disagree": 0}, "on_each_pair's_order": {"agree": 0, "disagree": 0, "too_close_to_tell": 1}, "mean_difference": 0.065, "mean_absolute_difference_as_percent_of_the_mean_size": 2.9, "mean_absolute_difference_in_changes_between_members_as_percent_of_their_mean_size": null}, "RPBE against HSE06": {"on_each_member's_sign": {"agree": 2, "disagree": 0}, "on_each_pair's_order": {"agree": 0, "disagree": 0, "too_close_to_tell": 1}, "mean_difference": -0.165, "mean_absolute_difference_as_percent_of_the_mean_size": 7.4, "mean_absolute_difference_in_changes_between_members_as_percent_of_their_mean_size": null}}}]}